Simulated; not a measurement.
{"formula": "Na2PbThSe4", "space_group": "P2/m", "property": "spin–orbit splittings at the band edges", "method": {"name": "r²SCAN with spin–orbit coupling", "program": "dft", "known_error": "In our tests on 11 semiconductors with no atom heavier than tellurium, r²SCAN's split-off energies were typically 5% under the measured ones (in Carrier and Wei, arXiv:cond-mat/0403409), while its gaps are usually too narrow, and its spin splittings have had only one test against measurement (Sakano et al., arXiv:1205.3005)."}, "notes": ["The bands, and so the gap, were made self-consistent with spin–orbit coupling, with no atom moved.", "The crystal has an inversion, which with time reversal keeps every level twofold, so no band's spins are split.", "Coordinates of k are in the reciprocal axes of the conventional cell."], "caution": "The crystal's structure or ground state is in some doubt; see the notes after the results.", "structure": {"cell": {"a": 7.249, "b": 4.296, "c": 7.488, "beta": 109.42}, "sites": [["Na", "1a", 0, 0, 0], ["Na", "1f", 0, 0.5, 0.5], ["Pb", "1e", 0.5, 0.5, 0], ["Th", "1g", 0.5, 0, 0.5], ["Se", "2m", 0.2571, 0, 0.736], ["Se", "2n", 0.2603, 0.5, 0.2653]], "relaxed_in": "r²SCAN+rVV10", "starting_structure": "a calculated one from the Alexandria database"}, "values": {"r²SCAN_gap_without_the_coupling_eV": 1.81, "r²SCAN_gap_with_the_coupling_eV": 1.78, "valence_top_at": "zone-boundary point k = (0, 0, 0.5)", "conduction_bottom_at": "Γ", "valence_spin_splitting_meV": 0, "valence_spin_splitting_coefficient_α_eV_Å": 0, "conduction_spin_splitting_meV": 0, "conduction_spin_splitting_coefficient_α_eV_Å": 0}, "ground_state": {"method": "r²SCAN+rVV10", "program": "dft", "energy_above_hull_meV_per_atom": 17, "magnetic_order": "none"}, "notes_on_the_results": {"notes": ["Without the coupling, neither edge is a threefold level that lies clear of the other bands, so no split-off energy is given.", "The remaining notes are on the crystal's structure and ground state.", "Spin–orbit coupling narrows the gap in r²SCAN+rVV10 little, if at all. In our tests on such compounds of Pb, Bi or Po, that gap was typically 20 to 30% narrower than HSE06's, which may itself be too wide."]}, "run_times": {"this_property": ["r²SCAN single point, 2 runs (8 atoms): 13 s (48 k-points) and 19 s (168 k-points) on 4 vCPUs (Intel Xeon).", "r²SCAN single point with band energies, 3 runs (8 atoms, 48 k-points): from 16 s (bands at 54 k-points) to 34 s (bands at 109 k-points) on 4 vCPUs (Intel Xeon), summing to 66 s.", "r²SCAN+SOC single point with band energies (8 atoms, 48 k-points, with a search for the band edges over many further k-points): 8 s on 16 vCPUs (Intel Xeon).", "Together these used 8.7 vCPU-minutes."]}}